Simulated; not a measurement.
{"formula": "(C6H6O2)(C10H2N4)", "space_group": "P-1", "property": "relaxed structure and formation energy", "method": {"name": "r²SCAN+rVV10", "program": "dft", "known_error": "On molecular and organic crystals with hydrogen in our tests, none with a Hubbard U, it put 14 formation energies 0.1 eV per atom below their measured enthalpies, and made volumes 5% too small, on average. Its competing phases and elements may have used any of our builds. Put on one zero, their energies agreed within 0.13 meV per atom in nine of ten, but about one magnetic run in fifty ended in another state."}, "notes": ["The hull is built from a list of measured and predicted phases of these elements, in the same method. Most of those were relaxed by a learned potential and then loosely by DFT, which in a few left the potential's cell as it was.", "The formation energy leaves out zero-point energy, which matters with so much hydrogen.", "The cohesive energy is relative to free atoms, and not to free molecules.", "An organic compound can lie far above the hull and still keep, since its bonds change only over high barriers.", "A label such as C1 counts that element's sites, in the structure's order.", "The formation energy is relative to graphite, H₂ molecules, O₂ molecules and N₂ molecules.", "Our list of phases has no other structure of this formula, so none was compared."], "caution": "Some of these results are doubtful; see the notes after them.", "values": {"formation_energy_eV_per_atom": 0.041, "energy_above_hull_meV_per_atom": 347, "cohesive_energy_eV_per_atom": 5.52, "band_gap_eV": 0.88, "gap_is_direct": false, "least_direct_gap_eV": 1.01, "density_g_per_cm3": 1.5, "volume_Å3_per_atom": 10.67, "magnetic_order": "none", "dimensions_of_bonding": 0, "is_polar": false, "nearest_neighbours_Å": {"H–O": 0.98, "C–H": 1.08, "C–N": 1.15, "C–O": 1.36, "C–C": 1.39}, "neighbours": {"C1, C5 and C7": "1 H at 1.08 Å and 2 C at 1.39 to 1.40 Å (C–C–C 119 to 121°)", "C2 and C3": "3 C at 1.39 to 1.42 Å", "C4": "1 O at 1.36 Å and 2 C at 1.39 and 1.40 Å", "C6 and C8": "1 N at 1.15 to 1.16 Å and 1 C at 1.42 Å (N–C–C 177 to 179°)", "H1, H3 and H4": "1 C at 1.08 Å", "H2": "1 O at 0.98 Å, facing 1 N at 1.80 Å (O–H···N 175°)", "O": "1 H at 0.98 Å and 1 C at 1.36 Å", "N1 and N2": "1 C at 1.15 to 1.16 Å"}, "lowest_mixture_of_other_formulas": [{"formula": "C", "share_of_atoms": 0.467}, {"formula": "NH4CH2O2N", "space_group": "Ibam", "share_of_atoms": 0.367, "formation_energy_eV_per_atom": -0.731, "structure_is_from": "the Materials Project"}, {"formula": "C3H6N6", "space_group": "P2_1/c", "share_of_atoms": 0.167, "formation_energy_eV_per_atom": -0.23}], "energy_above_that_mixture_meV_per_atom": 347}, "measured": ["Measured at 100 K: a = 6.312 Å, b = 7.406 Å, c = 8.166 Å, α = 108.31°, β = 109.79° and γ = 92.81° (CrystEngComm, 2021; COD 7243403). The relaxed volume is 4.7% smaller. In the measured cell, the relaxed fractional coordinates put every atom but H within 0.11 Å of its measured place, and every H within 0.22 Å. A measured place of H is often rough, above all where it was found with X-rays, which hardly see H and put it too near the atom that it is bonded to.", "Measured: volume 11.19 Å³/atom (100 K, diffraction)."], "structure": {"cell": {"a": 6.331, "b": 7.108, "c": 8.196, "alpha": 109.95, "beta": 110.5, "gamma": 91.74}, "sites": [["C", "2i", 0.0264, 0.0868, 0.187], ["C", "2i", 0.1091, 0.4867, 0.8758], ["C", "2i", 0.1075, 0.6319, 0.1862], ["C", "2i", 0.1712, 0.0525, 0.9451], ["C", "2i", 0.1971, 0.1385, 0.1327], ["C", "2i", 0.2169, 0.4717, 0.7472], ["C", "2i", 0.216, 0.6179, 0.0623], ["C", "2i", 0.2114, 0.7685, 0.3762], ["H", "2i", 0.0482, 0.1534, 0.3334], ["H", "2i", 0.3136, 0.0251, 0.7666], ["H", "2i", 0.3502, 0.2459, 0.2353], ["H", "2i", 0.3802, 0.7101, 0.1085], ["O", "2i", 0.3367, 0.1133, 0.8953], ["N", "2i", 0.287, 0.8803, 0.5307], ["N", "2i", 0.3025, 0.4562, 0.6406]], "relaxed_in": "r²SCAN+rVV10", "before_relaxation": {"source": "a measured one from the Crystallography Open Database", "space_group": "P-1", "cell": {"a": 6.312, "b": 7.406, "c": 8.166, "alpha": 108.31, "beta": 109.79, "gamma": 92.81}, "sites": [["C", "2i", 0.03, 0.0853, 0.186], ["C", "2i", 0.1041, 0.4875, 0.8732], ["C", "2i", 0.1081, 0.6275, 0.1818], ["C", "2i", 0.1648, 0.0526, 0.9362], ["C", "2i", 0.1959, 0.1347, 0.1239], ["C", "2i", 0.2129, 0.4741, 0.7403], ["C", "2i", 0.2131, 0.6148, 0.0548], ["C", "2i", 0.2127, 0.7598, 0.3703], ["H", "2i", 0.0489, 0.1456, 0.3125], ["H", "2i", 0.3144, 0.0363, 0.7767], ["H", "2i", 0.3307, 0.2244, 0.209], ["H", "2i", 0.3574, 0.6921, 0.0917], ["O", "2i", 0.3312, 0.1125, 0.8828], ["N", "2i", 0.2854, 0.8676, 0.5199], ["N", "2i", 0.298, 0.4585, 0.6344]]}}, "notes_on_the_results": {"notes": ["DFT reaches this structure both by itself and after a learned potential has taken the relaxation's first steps. No distortion of lower symmetry was looked for, except any that an order of spins or orbitals brings, so the crystal may be unstable against one.", "The strongest bonds, judged by their lengths, form separate C₁₀H₂N₄ and C₆H₆O₂ groups, and the shortest contact between those is H–N at 1.80 Å. Between atoms other than H it is O–N at 2.78 Å.", "No moments survive from a start with parallel spins.", "The band gap is indirect, from Γ to the zone-boundary point k = (0.5, 0, 0). The least direct gap lies at Γ. Here k is in the reciprocal axes of the conventional cell.", "In our tests on crystals of molecules, so narrow a gap in r²SCAN+rVV10 was typically 25 to 40% narrower than HSE06's, which may itself be too narrow."]}, "run_times": {"relaxation_and_ground_state": ["The learned potential PET-MAD, first guess at the structure, which DFT may not use (30 atoms): 22 s on 4 vCPUs (AMD EPYC).", "r²SCAN+rVV10 single point, 2 runs (30 atoms, 36 k-points, spin-polarised): 9 to 11 s each on 16 vCPUs (AMD EPYC).", "r²SCAN+rVV10 relaxation, 5 runs (30 atoms): from 11 s (64 k-points, 2 steps) to 35 s (60 k-points, 15 steps) on 16 vCPUs, summing to 92 s.", "r²SCAN+rVV10 single point with band energies, 2 runs (30 atoms, 96 k-points): 7 s (bands at 14 k-points) and 16 s (bands at 197 k-points) on 16 vCPUs.", "Together these used 37 vCPU-minutes."]}}